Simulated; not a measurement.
{"formula": "NiRhAsO6", "space_group": "P-31c", "property": "lattice thermal conductivity", "of": {"temperature_K": 300}, "method": {"name": "the phonons' Boltzmann equation with three-phonon, four-phonon and isotope scattering but none by electrons or spins, and wave-like tunnelling between branches, on forces from r²SCAN+U", "program": "The DFT code, phono3py 4.13 and FourPhonon 1.3, with our own scripts for the force constants", "known_error": "In our test on six metals, against the lattice's part in published calculations that have the electrons' scattering, three came within 15% and three were about 2 to 4 times too high, and four carbides and nitrides that we checked for their high values were 4 to 9 times too high."}, "notes": ["The conductivity is a mean over directions, for the perfect lattice as it is at 0 K, whether or not that survives to this temperature.", "The force constants were fitted to the forces in 78 randomly displaced supercells, without the long-range forces of Born charges, which need a gap.", "The forces are those of the ferrimagnetic state that was calculated, at 0 K. Heat that the spins carry is left out, and so is their scattering of phonons. That scattering would lower the lattice's part, above all where the spins are disordered.", "The strongest bonds set the cubic forces' share, which says little of a loosely held atom.", "The carriers' medians are weighted by the heat that each mode carries, and that of the free path needn't be the product of the other two. These medians follow whichever modes still carry the heat, so more scattering can raise them.", "Branches are counted from the lowest at each wavevector.", "The phonons' mesh has 405 wavevectors, and a listed mode's share of the heat is that of all its equivalent wavevectors together. The modes nearest Γ also stand for the longer waves that the mesh misses, so their shares, and those of the lowest frequencies, depend on the mesh.", "Tunnelling between branches is in the conductivity, and is left out of the shares of the heat and of the medians.", "The crystal is taken as perfectly ordered, and any mixing of its elements on one kind of site, as in a solid solution, would usually lower the conductivity, and greatly if their masses differ widely.", "The heat capacity and the diffusivity too are the vibrations' alone.", "The supercells' electrons are smeared by 0.2 eV, which weakens any anomaly that comes from the Fermi surface.", "Wavevectors q are in the reciprocal axes of the conventional cell.", "The remaining notes are on the crystal's structure and ground state.", "r²SCAN+U can choose the wrong magnetic order, or give one to a crystal that really has none."], "caution": "Some of these results are doubtful; see the notes after them.", "structure": {"cell": {"a": 4.929, "c": 8.638}, "sites": [["Ni", "2b", 0, 0, 0], ["Rh", "2c", "1/3", "2/3", 0.25], ["As", "2d", "2/3", "1/3", 0.25], ["O", "12i", 0.0174, 0.3616, 0.6329]], "relaxed_in": "r²SCAN+U (U = 2.4 eV on Ni)", "starting_structure": "a calculated one from the Alexandria database"}, "values": {"conductivity_W_per_m_K": 14, "conductivity_by_axis_W_per_m_K": {"a": 17, "b": 17, "c": 9.4}, "isotopically_pure_conductivity_W_per_m_K": 15, "conductivity_in_100_nm_grains_W_per_m_K": 8.6, "conductivity_by_axis_within_one_100_nm_grain_W_per_m_K": {"a": 10, "b": 10, "c": 5.4}, "frequency_below_which_heat_is_carried_in_100_nm_grains_cm-1": {"50%": 114, "90%": 231}, "percent_of_heat_by_the_lowest_three_branches_in_100_nm_grains": 53, "lattice_thermal_diffusivity_mm2_per_s": 4.9, "isochoric_heat_capacity_MJ_per_m3_K": 2.96, "heat_carriers": {"median_free_path_nm": 52, "median_speed_km_per_s": 3.5, "median_lifetime_ps": 13, "percent_of_heat_capacity_that_carries_half_the_heat": 1.1}, "frequency_below_which_heat_is_carried_cm-1": {"50%": 84, "90%": 205}, "percent_of_heat_by_frequency_cm-1": {"0 to 50": 21, "50 to 100": 37, "100 to 150": 26, "150 to 200": 6, "200 to 250": 6, "250 to 300": 2, "over 300": 3}, "percent_of_heat_by_branch": {"1": 20, "2": 25, "3": 20, "4": 7, "5": 9, "6": 5, "7 to 54": 13}, "modes_that_carry_the_most_heat": [{"branch": 3, "at": "q = (1/9, 0, 0)", "equivalent_wavevectors": 6, "frequency_cm-1": 66, "speed_km_per_s": 7.5, "lifetime_ps": 36, "percent_of_heat": 8.8}, {"branch": 2, "at": "q = (1/9, 0, 0)", "equivalent_wavevectors": 6, "frequency_cm-1": 36, "speed_km_per_s": 4.0, "lifetime_ps": 94, "percent_of_heat": 6.8}, {"branch": 1, "at": "q = (1/9, 0, 1/5)", "equivalent_wavevectors": 12, "frequency_cm-1": 42, "speed_km_per_s": 3.5, "lifetime_ps": 72, "percent_of_heat": 6.6}, {"branch": 3, "at": "q = (1/9, 0, 1/5)", "equivalent_wavevectors": 12, "frequency_cm-1": 77, "speed_km_per_s": 6.7, "lifetime_ps": 13, "percent_of_heat": 4.1}, {"branch": 3, "at": "q = (0, 0, 1/5)", "equivalent_wavevectors": 2, "frequency_cm-1": 43, "speed_km_per_s": 5.4, "lifetime_ps": 78, "percent_of_heat": 3.2}, {"branch": 2, "at": "q = (1/9, 0, 1/5)", "equivalent_wavevectors": 12, "frequency_cm-1": 44, "speed_km_per_s": 3.8, "lifetime_ps": 29, "percent_of_heat": 3.0}, {"branch": 5, "at": "q = (2/9, 0, 1/5)", "equivalent_wavevectors": 12, "frequency_cm-1": 132, "speed_km_per_s": 6.5, "lifetime_ps": 8.9, "percent_of_heat": 2.1}, {"branch": 2, "at": "q = (1/9, 0, 2/5)", "equivalent_wavevectors": 12, "frequency_cm-1": 64, "speed_km_per_s": 3.4, "lifetime_ps": 26, "percent_of_heat": 1.7}], "heat_capacity_weighted_anharmonic_linewidth_percent_of_frequency": 1.3, "cubic_forces_at_classical_thermal_displacements_percent_of_harmonic": 12, "four_phonon_percent_of_heat_carrying_phonons_scattering": 4, "tunnelling_percent_of_conductivity": 2}, "ground_state": {"method": "r²SCAN+U", "program": "dft", "energy_above_hull_meV_per_atom": 86, "magnetic_order": "ferrimagnetic"}, "notes_on_the_results": {"notes": ["In r²SCAN+U the crystal has no gap, or one of under 0.1 eV. Heat that electrons carry, which is most of a good metal's, is left out, and so is their scattering of phonons. In our test, InAs, InSb and black phosphorus, whose calculated gaps are under 0.1 eV, came within 13% of their measured conductivities. Cu, TiC and θ-TaN came within 15% of the lattice's part in published calculations that have that scattering, but W was 4 times as high. Al was about 2 to 3.5 times as high as published even without it. TiN, HfN, TaC and NbC, which were checked for their high values, were 4 to 9 times as high as published lattice parts.", "The conductivity would be 4% higher without four-phonon scattering, and unchanged in the relaxation-time approximation.", "Our own correction for the longest sound waves, which phono3py's mesh samples poorly, gives 14% of the conductivity.", "The grains' walls are taken to scatter every phonon. The conductivity in grains includes 0.33 W/(m K) of tunnelling, which was calculated again with the walls' scattering added to the modes' widths. The values by axis within one grain include tunnelling.", "By the fitted force constants, the lowest optical mode at Γ is 99 cm⁻¹, moving the atoms mostly perpendicular to c, with 41% of its kinetic energy on Rh, 32% on As and 27% on O; and the lowest mode of the waves that double the cell, at A, is 64 cm⁻¹, moving the atoms mostly perpendicular to c, with 34% of its kinetic energy on Rh, 28% on O, 25% on As and 13% on Ni. A mode can be low because its atoms are heavy, so these shares needn't show which atom is held most loosely.", "A separate calculation of its harmonic spectrum, by frozen waves, found no imaginary mode at its own wavevectors.", "The remaining notes are on the crystal's structure and ground state.", "The Ni and Rh ions lie on a symmetry axis and, by a rough count from the net moment, may have their d level partly filled, and no run started from a Jahn–Teller distortion that alternates from ion to ion. So r²SCAN+U could have missed a gap that needs such a distortion, or an order of the orbitals or charges.", "The crystal comes out as a metal with its U, which suits insulators: a U favours moments, and an order of charges or orbitals that would open a gap can be missed.", "The ground state leaves out spin–orbit coupling, which is strong on Rh, and can change or remove the moments, and with them the order and any gap."]}, "run_times": {"this_property": ["Drawing of randomly displaced supercells: 2 s on 4 vCPUs (AMD EPYC).", "r²SCAN+U single point, 82 runs (spin-polarised): from 35 s (54 atoms, 3×3×3 k-mesh) to 4.6 min (90 atoms, 48 k-points) on 16 vCPUs (AMD EPYC), summing to 2.3 h.", "phono3py and FourPhonon, phonon Boltzmann transport with three-phonon scattering and randomly sampled four-phonon processes, after a fit of force constants to given forces (18 atoms, 405 three-phonon q-points): 4.0 min on 16 vCPUs (AMD EPYC).", "Together these used 38 vCPU-hours."]}}